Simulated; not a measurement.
{"material": "amorphous Hf₀.₈Sc₀.₂O₁.₉ on GaN", "family": "amorphous insulators on GaN and silicon carbide", "design": {"channel": "GaN", "host": "Hf", "guest": "Sc", "share": 0.2, "nitrogen": 0}, "what": "one periodic stack of amorphous Hf₀.₈Sc₀.₂O₁.₉ and GaN(0001), with two interfaces", "formula": "Ga120Hf32Sc8H18N120O85", "method": "Quenched from the melt with the learned potential PET-MAD, and partly relaxed in r²SCAN with the channel's inner planes held. The barriers use this stack's line-up, HSE06 edges for the channel, and dielectric-dependent PBE0 edges for the vibrating glass. The channel is two mirrored halves, whose backs are capped with hydrogen and face each other across a gap.", "check_against_measurements": {"summary": "Barriers for holes were compared with 18 photoemission values from three groups, mostly of simple oxides on GaN. A change of insulator within one group's values was 0.63 eV off, against 1.03 eV for predicting no change, but among the metal oxides alone it was hardly better than predicting no change. Barriers for electrons failed the same check (1.6 eV off, no better than no change), and oxynitrides, the interface's own dipole and the other properties are unchecked.", "properties": {"barrier for holes": {"bar": "missed, with an error in a change of 0.63 eV, where 0.5 was allowed and predicting no change gives 1.03", "least_change_taken_as_resolved": "0.65 eV"}}, "failed": {"barrier for electrons": "an error in a change of 1.63 eV, against a bar of 0.50 and 1.60 for predicting no change"}}, "known_limit": "Against 12 measured cases on GaN and SiC, ten of this method's conduction edges were within about 0.8 eV, as often high as low. MgO's was about 3 eV too low, and that of an oxide of Al and Ti 1.5 eV too high. So a change in the barrier for electrons between insulators was no better than predicting none.", "caveats": ["By our own rule, a cell is partly crystallised if its cations' strongest Bragg peak is over half a perfect crystal's. Glassy ones have 0.15 to 0.4 of it, and some lie between.", "The hybrid's gaps of these glasses can miss those of real films by about 2 eV either way. Silica's is 9.9 eV against a measured 8.9 (Afanas'ev and Stesmans, 2000), and MgO's barriers on GaN are 2.3 eV for holes and 0.1 for electrons, against a measured 1.2 and 2.8 (Supardan and colleagues, 2019)."], "against_photoemission": "This very pair wasn't compared. In the check's HfO₂ on GaN, the barrier for holes is 0.31 eV above the median of 2 series of measurements (whose values span 1.3 eV). This design may miss by another amount.", "quench_ps": 13.8, "partly_crystallised": false, "strongest_bragg_peak_of_the_cations": 0.293, "barriers_ev": {"electrons": 1.784, "holes": 1.294}, "r2scan_gap_at_one_k_point_ev": 2.334, "largest_force_left_ev_angstrom": 0.05, "structure_from_learned_potential": {"lattice_angstrom": [[9.567, 5.524, 0.0], [-9.567, 5.524, 0.0], [0.0, 0.0, 46.67]], "sites_fractional": [["Ga", 0.002, 0.5036, 0.6008], ["Ga", 0.1639, 0.8361, 0.5996], ["Ga", 0.0016, 0.0052, 0.6026], ["Ga", 0.1669, 0.3372, 0.6022], ["Ga", 0.3372, 0.6689, 0.5966], ["Ga", 0.3331, 0.1715, 0.602], ["Ga", 0.5017, 0.5054, 0.6015], ["Ga", 0.6671, 0.8373, 0.602], ["Ga", 0.4999, 0.0015, 0.5996], ["Ga", 0.6682, 0.3391, 0.5998], ["Ga", 0.8337, 0.6709, 0.6015], ["Ga", 0.8276, 0.1702, 0.6045], ["N", 0.1679, 0.6708, 0.5866], ["N", 0.3322, 0.0038, 0.5878], ["N", 0.1662, 0.1701, 0.5879], ["N", 0.3336, 0.499, 0.5867], ["N", 0.5044, 0.8383, 0.5859], ["N", 0.4995, 0.3374, 0.5875], ["N", 0.6682, 0.6703, 0.5877], ["N", 0.8351, 0.0063, 0.5894], ["N", 0.6645, 0.1703, 0.5872], ["N", 0.8355, 0.5063, 0.5869], ["N", 0.9981, 0.8373, 0.5878], ["N", 0.9978, 0.3331, 0.5889], ["Ga", 0.166, 0.6669, 0.5449], ["Ga", 0.3335, 0.0011, 0.5456], ["Ga", 0.1665, 0.167, 0.546], ["Ga", 0.3333, 0.4984, 0.5451], ["Ga", 0.5017, 0.8346, 0.5447], ["Ga", 0.4997, 0.3338, 0.5457], ["Ga", 0.6669, 0.667, 0.5458], ["Ga", 0.8338, 0.0014, 0.5467], ["Ga", 0.6672, 0.1674, 0.5456], ["Ga", 0.8337, 0.5012, 0.5454], ["Ga", 0.9991, 0.8339, 0.5456], ["Ga", 0.9994, 0.3325, 0.5464], ["N", 0.0, 0.5, 0.5318], ["N", 0.1667, 0.8333, 0.5318], ["N", 0.0, 0.0, 0.5318], ["N", 0.1667, 0.3333, 0.5318], ["N", 0.3333, 0.6667, 0.5318], ["N", 0.3333, 0.1667, 0.5318], ["N", 0.5, 0.5, 0.5318], ["N", 0.6667, 0.8333, 0.5318], ["N", 0.5, 0.0, 0.5318], ["N", 0.6667, 0.3333, 0.5318], ["N", 0.8333, 0.6667, 0.5318], ["N", 0.8333, 0.1667, 0.5318], ["Ga", 0.0, 0.5, 0.4899], ["Ga", 0.1667, 0.8333, 0.4899], ["Ga", 0.0, 0.0, 0.4899], ["Ga", 0.1667, 0.3333, 0.4899], ["Ga", 0.3333, 0.6667, 0.4899], ["Ga", 0.3333, 0.1667, 0.4899], ["Ga", 0.5, 0.5, 0.4899], ["Ga", 0.6667, 0.8333, 0.4899], ["Ga", 0.5, 0.0, 0.4899], ["Ga", 0.6667, 0.3333, 0.4899], ["Ga", 0.8333, 0.6667, 0.4899], ["Ga", 0.8333, 0.1667, 0.4899], ["N", 0.1667, 0.6667, 0.4762], ["N", 0.3333, 1.0, 0.4762], ["N", 0.1667, 0.1667, 0.4762], ["N", 0.3333, 0.5, 0.4762], ["N", 0.5, 0.8333, 0.4762], ["N", 0.5, 0.3333, 0.4762], ["N", 0.6667, 0.6667, 0.4762], ["N", 0.8333, 1.0, 0.4762], ["N", 0.6667, 0.1667, 0.4762], ["N", 0.8333, 0.5, 0.4762], ["N", 0.0, 0.8333, 0.4762], ["N", 1.0, 0.3333, 0.4762], ["Ga", 0.1667, 0.6667, 0.4342], ["Ga", 0.3333, 1.0, 0.4342], ["Ga", 0.1667, 0.1667, 0.4342], ["Ga", 0.3333, 0.5, 0.4342], ["Ga", 0.5, 0.8333, 0.4342], ["Ga", 0.5, 0.3333, 0.4342], ["Ga", 0.6667, 0.6667, 0.4342], ["Ga", 0.8333, 1.0, 0.4342], ["Ga", 0.6667, 0.1667, 0.4342], ["Ga", 0.8333, 0.5, 0.4342], ["Ga", 0.0, 0.8333, 0.4342], ["Ga", 1.0, 0.3333, 0.4342], ["N", 0.0, 0.5, 0.4205], ["N", 0.1667, 0.8333, 0.4205], ["N", 0.0, 0.0, 0.4205], ["N", 0.1667, 0.3333, 0.4205], ["N", 0.3333, 0.6667, 0.4205], ["N", 0.3333, 0.1667, 0.4205], ["N", 0.5, 0.5, 0.4205], ["N", 0.6667, 0.8333, 0.4205], ["N", 0.5, 0.0, 0.4205], ["N", 0.6667, 0.3333, 0.4205], ["N", 0.8333, 0.6667, 0.4205], ["N", 0.8333, 0.1667, 0.4205], ["Ga", 0.0, 0.5, 0.3786], ["Ga", 0.1667, 0.8333, 0.3786], ["Ga", 0.0, 0.0, 0.3786], ["Ga", 0.1667, 0.3333, 0.3786], ["Ga", 0.3333, 0.6667, 0.3786], ["Ga", 0.3333, 0.1667, 0.3786], ["Ga", 0.5, 0.5, 0.3786], ["Ga", 0.6667, 0.8333, 0.3786], ["Ga", 0.5, 0.0, 0.3786], ["Ga", 0.6667, 0.3333, 0.3786], ["Ga", 0.8333, 0.6667, 0.3786], ["Ga", 0.8333, 0.1667, 0.3786], ["N", 0.1667, 0.6667, 0.3649], ["N", 0.3333, 1.0, 0.3649], ["N", 0.1667, 0.1667, 0.3649], ["N", 0.3333, 0.5, 0.3649], ["N", 0.5, 0.8333, 0.3649], ["N", 0.5, 0.3333, 0.3649], ["N", 0.6667, 0.6667, 0.3649], ["N", 0.8333, 1.0, 0.3649], ["N", 0.6667, 0.1667, 0.3649], ["N", 0.8333, 0.5, 0.3649], ["N", 0.0, 0.8333, 0.3649], ["N", 1.0, 0.3333, 0.3649], ["H", 0.3333, 1.0, 0.343], ["H", 0.1667, 0.1667, 0.343], ["H", 0.3333, 0.5, 0.343], ["H", 0.5, 0.8333, 0.343], ["H", 0.6667, 0.6667, 0.343], ["H", 0.6667, 0.1667, 0.343], ["H", 0.8333, 0.5, 0.343], ["H", 0.0, 0.8333, 0.343], ["H", 1.0, 0.3333, 0.343], ["Ga", 0.9991, 0.4944, 0.0002], ["Ga", 0.1691, 0.8316, 0.0009], ["Ga", 0.9979, 0.9946, 0.9997], ["Ga", 0.1646, 0.33, 0.9999], ["Ga", 0.3341, 0.6637, 0.9996], ["Ga", 0.3331, 0.1614, 0.0005], ["Ga", 0.4978, 0.4937, 0.9996], ["Ga", 0.6595, 0.8274, 0.9996], ["Ga", 0.4964, 0.9956, 0.9982], ["Ga", 0.6643, 0.3306, 0.0014], ["Ga", 0.8368, 0.667, 0.9993], ["Ga", 0.832, 0.1624, 0.0016], ["N", 0.1659, 0.6616, 0.013], ["N", 0.3338, 0.9969, 0.0145], ["N", 0.1641, 0.1626, 0.0126], ["N", 0.3322, 0.496, 0.0136], ["N", 0.4972, 0.83, 0.0141], ["N", 0.4986, 0.3305, 0.0147], ["N", 0.6662, 0.6627, 0.0121], ["N", 0.8303, 0.9932, 0.0135], ["N", 0.6647, 0.1631, 0.0131], ["N", 0.8337, 0.4987, 0.0136], ["N", 0.0005, 0.8315, 0.0141], ["N", 0.9988, 0.3293, 0.0144], ["Ga", 0.167, 0.666, 0.0553], ["Ga", 0.334, 0.9998, 0.0557], ["Ga", 0.1664, 0.1662, 0.0552], ["Ga", 0.3334, 0.4997, 0.0554], ["Ga", 0.4996, 0.8332, 0.0555], ["Ga", 0.4997, 0.3332, 0.0559], ["Ga", 0.6667, 0.6661, 0.0549], ["Ga", 0.833, 0.9986, 0.0555], ["Ga", 0.6657, 0.1656, 0.0554], ["Ga", 0.8337, 0.5002, 0.0555], ["Ga", 0.0001, 0.8332, 0.0557], ["Ga", 0.0003, 0.3331, 0.0559], ["N", 0.0, 0.5, 0.0694], ["N", 0.1667, 0.8333, 0.0694], ["N", 0.0, 0.0, 0.0694], ["N", 0.1667, 0.3333, 0.0694], ["N", 0.3333, 0.6667, 0.0694], ["N", 0.3333, 0.1667, 0.0694], ["N", 0.5, 0.5, 0.0694], ["N", 0.6667, 0.8333, 0.0694], ["N", 0.5, 0.0, 0.0694], ["N", 0.6667, 0.3333, 0.0694], ["N", 0.8333, 0.6667, 0.0694], ["N", 0.8333, 0.1667, 0.0694], ["Ga", 0.0, 0.5, 0.1113], ["Ga", 0.1667, 0.8333, 0.1113], ["Ga", 0.0, 0.0, 0.1113], ["Ga", 0.1667, 0.3333, 0.1113], ["Ga", 0.3333, 0.6667, 0.1113], ["Ga", 0.3333, 0.1667, 0.1113], ["Ga", 0.5, 0.5, 0.1113], ["Ga", 0.6667, 0.8333, 0.1113], ["Ga", 0.5, 0.0, 0.1113], ["Ga", 0.6667, 0.3333, 0.1113], ["Ga", 0.8333, 0.6667, 0.1113], ["Ga", 0.8333, 0.1667, 0.1113], ["N", 0.1667, 0.6667, 0.125], ["N", 0.3333, 1.0, 0.125], ["N", 0.1667, 0.1667, 0.125], ["N", 0.3333, 0.5, 0.125], ["N", 0.5, 0.8333, 0.125], ["N", 0.5, 0.3333, 0.125], ["N", 0.6667, 0.6667, 0.125], ["N", 0.8333, 1.0, 0.125], ["N", 0.6667, 0.1667, 0.125], ["N", 0.8333, 0.5, 0.125], ["N", 0.0, 0.8333, 0.125], ["N", 1.0, 0.3333, 0.125], ["Ga", 0.1667, 0.6667, 0.1669], ["Ga", 0.3333, 1.0, 0.1669], ["Ga", 0.1667, 0.1667, 0.1669], ["Ga", 0.3333, 0.5, 0.1669], ["Ga", 0.5, 0.8333, 0.1669], ["Ga", 0.5, 0.3333, 0.1669], ["Ga", 0.6667, 0.6667, 0.1669], ["Ga", 0.8333, 1.0, 0.1669], ["Ga", 0.6667, 0.1667, 0.1669], ["Ga", 0.8333, 0.5, 0.1669], ["Ga", 0.0, 0.8333, 0.1669], ["Ga", 1.0, 0.3333, 0.1669], ["N", 0.0, 0.5, 0.1807], ["N", 0.1667, 0.8333, 0.1807], ["N", 0.0, 0.0, 0.1807], ["N", 0.1667, 0.3333, 0.1807], ["N", 0.3333, 0.6667, 0.1807], ["N", 0.3333, 0.1667, 0.1807], ["N", 0.5, 0.5, 0.1807], ["N", 0.6667, 0.8333, 0.1807], ["N", 0.5, 0.0, 0.1807], ["N", 0.6667, 0.3333, 0.1807], ["N", 0.8333, 0.6667, 0.1807], ["N", 0.8333, 0.1667, 0.1807], ["Ga", 0.0, 0.5, 0.2226], ["Ga", 0.1667, 0.8333, 0.2226], ["Ga", 0.0, 0.0, 0.2226], ["Ga", 0.1667, 0.3333, 0.2226], ["Ga", 0.3333, 0.6667, 0.2226], ["Ga", 0.3333, 0.1667, 0.2226], ["Ga", 0.5, 0.5, 0.2226], ["Ga", 0.6667, 0.8333, 0.2226], ["Ga", 0.5, 0.0, 0.2226], ["Ga", 0.6667, 0.3333, 0.2226], ["Ga", 0.8333, 0.6667, 0.2226], ["Ga", 0.8333, 0.1667, 0.2226], ["N", 0.1667, 0.6667, 0.2363], ["N", 0.3333, 1.0, 0.2363], ["N", 0.1667, 0.1667, 0.2363], ["N", 0.3333, 0.5, 0.2363], ["N", 0.5, 0.8333, 0.2363], ["N", 0.5, 0.3333, 0.2363], ["N", 0.6667, 0.6667, 0.2363], ["N", 0.8333, 1.0, 0.2363], ["N", 0.6667, 0.1667, 0.2363], ["N", 0.8333, 0.5, 0.2363], ["N", 0.0, 0.8333, 0.2363], ["N", 1.0, 0.3333, 0.2363], ["H", 0.3333, 1.0, 0.2582], ["H", 0.1667, 0.1667, 0.2582], ["H", 0.3333, 0.5, 0.2582], ["H", 0.5, 0.8333, 0.2582], ["H", 0.6667, 0.6667, 0.2582], ["H", 0.6667, 0.1667, 0.2582], ["H", 0.8333, 0.5, 0.2582], ["H", 0.0, 0.8333, 0.2582], ["H", 1.0, 0.3333, 0.2582], ["O", 0.1828, 0.9954, 0.9067], ["O", 0.9918, 0.5123, 0.6394], ["O", 0.8406, 0.855, 0.9056], ["O", 0.3985, 0.4901, 0.7605], ["O", 0.5102, 0.6436, 0.6944], ["Hf", 0.0783, 0.9286, 0.8358], ["O", 0.9678, 0.9726, 0.7501], ["O", 0.4557, 0.6301, 0.9054], ["O", 0.8515, 0.8429, 0.691], ["Sc", 0.3178, 0.9456, 0.8825], ["Hf", 0.8118, 0.9823, 0.9386], ["Hf", 0.0259, 0.8566, 0.67], ["O", 0.5061, 0.0043, 0.8645], ["O", 0.2221, 0.587, 0.7976], ["Hf", 0.7956, 0.6675, 0.8886], ["O", 0.949, 0.1426, 0.9098], ["Sc", 0.3551, 0.2767, 0.7704], ["Hf", 0.4105, 0.6558, 0.7855], ["Hf", 0.5569, 0.3798, 0.8372], ["O", 0.3388, 0.195, 0.6414], ["O", 0.8914, 0.9517, 0.8323], ["Sc", 0.475, 0.836, 0.9347], ["O", 0.1014, 0.0387, 0.7994], ["O", 0.9787, 0.698, 0.7496], ["O", 0.6982, 0.9014, 0.798], ["O", 0.5001, 0.6325, 0.8198], ["O", 0.2618, 0.6452, 0.686], ["Hf", 0.4456, 0.5867, 0.8635], ["O", 0.6336, 0.5813, 0.8614], ["Sc", 0.5021, 0.4955, 0.7233], ["O", 0.6827, 0.3069, 0.8526], ["O", 0.4901, 0.8009, 0.7506], ["O", 0.4071, 0.9199, 0.6927], ["O", 0.6831, 0.5307, 0.8112], ["O", 0.2527, 0.8709, 0.7394], ["Hf", 0.6737, 0.696, 0.668], ["O", 0.3531, 0.6568, 0.96], ["O", 0.9764, 0.9669, 0.9589], ["O", 0.8646, 0.7746, 0.7899], ["O", 0.6502, 0.8354, 0.9596], ["O", 0.6593, 0.5025, 0.6884], ["O", 0.5582, 0.2062, 0.6885], ["Hf", 0.3332, 0.4938, 0.9363], ["O", 0.8012, 0.067, 0.7538], ["Sc", 0.5075, 0.3406, 0.6634], ["Hf", 0.2488, 0.1819, 0.8821], ["Hf", 0.1137, 0.6368, 0.8226], ["O", 0.7767, 0.1631, 0.6422], ["O", 0.4808, 0.9695, 0.6394], ["O", 0.3476, 0.6696, 0.6357], ["O", 0.0097, 0.4764, 0.8532], ["O", 0.7897, 0.1387, 0.8576], ["Hf", 0.6611, 0.1736, 0.8885], ["O", 0.6668, 0.8234, 0.6408], ["O", 0.3795, 0.3721, 0.8581], ["O", 0.4514, 0.2758, 0.8039], ["Sc", 0.3372, 0.5252, 0.6655], ["Hf", 0.4852, 0.3036, 0.9365], ["O", 0.1525, 0.4682, 0.9115], ["O", 0.9202, 0.5004, 0.8049], ["O", 0.1621, 0.7778, 0.8585], ["O", 0.1571, 0.3466, 0.9601], ["Hf", 0.8546, 0.0074, 0.873], ["O", 0.9512, 0.2195, 0.8057], ["O", 0.999, 0.6752, 0.6894], ["O", 0.0265, 0.1622, 0.6961], ["Hf", 0.0952, 0.8995, 0.7663], ["Sc", 0.3588, 0.0669, 0.72], ["Hf", 0.8301, 0.4941, 0.9385], ["Hf", 0.6109, 0.0085, 0.769], ["O", 0.2764, 0.0627, 0.8529], ["O", 0.8688, 0.6722, 0.9595], ["O", 0.6625, 0.3526, 0.9616], ["O", 0.4913, 0.9757, 0.9598], ["O", 0.1852, 0.0177, 0.6899], ["O", 0.9031, 0.7517, 0.853], ["O", 0.703, 0.0036, 0.6979], ["Hf", 0.9083, 0.0309, 0.7899], ["O", 0.3558, 0.1667, 0.9621], ["O", 0.0645, 0.0955, 0.8657], ["O", 0.0351, 0.0104, 0.6423], ["O", 0.8272, 0.3275, 0.9129], ["O", 0.6805, 0.4873, 0.9122], ["O", 0.1676, 0.8379, 0.9619], ["Hf", 0.815, 0.5763, 0.7781], ["O", 0.511, 0.5215, 0.642], ["O", 0.4754, 0.4682, 0.9598], ["O", 0.5664, 0.1299, 0.7437], ["O", 0.6696, 0.5125, 0.7464], ["Hf", 0.5927, 0.9544, 0.8323], ["O", 0.1834, 0.3457, 0.6423], ["Hf", 0.6625, 0.3319, 0.7266], ["O", 0.3305, 0.3222, 0.915], ["Hf", 0.3325, 0.759, 0.7237], ["O", 0.6726, 0.1314, 0.8057], ["O", 0.1711, 0.5842, 0.7381], ["O", 0.4566, 0.2922, 0.7312], ["Hf", 0.8718, 0.0127, 0.7161], ["O", 0.6517, 0.8379, 0.8574], ["O", 0.4878, 0.177, 0.9028], ["Hf", 0.3083, 0.8005, 0.6577], ["Hf", 0.048, 0.855, 0.9362], ["O", 0.9688, 0.6628, 0.9085], ["O", 0.8423, 0.6836, 0.6435], ["O", 0.6737, 0.0013, 0.9099], ["Hf", 0.1504, 0.6186, 0.8863], ["O", 0.345, 0.3592, 0.6871], ["O", 0.2532, 0.0874, 0.7534], ["O", 0.4525, 0.8635, 0.8016], ["O", 0.2857, 0.6224, 0.8573], ["Hf", 0.8469, 0.5056, 0.6631], ["Hf", 0.1743, 0.1898, 0.6681], ["Hf", 0.9918, 0.5562, 0.7258], ["O", 0.159, 0.8302, 0.6404], ["Hf", 0.628, 0.0805, 0.6705], ["O", 0.675, 0.3707, 0.639], ["Hf", 0.8585, 0.3078, 0.826], ["Hf", 0.9893, 0.3124, 0.9341], ["O", 0.9723, 0.4604, 0.9605], ["Sc", 0.73, 0.7395, 0.8243], ["O", 0.8361, 0.4205, 0.7522], ["O", 0.8548, 0.1538, 0.962], ["O", 0.2996, 0.7877, 0.9076], ["O", 0.8399, 0.3979, 0.6985], ["O", 0.1189, 0.8119, 0.8047]]}, "structure_after_r2scan": {"lattice_angstrom": [[9.567, 5.524, 0.0], [-9.567, 5.524, 0.0], [0.0, 0.0, 46.67]], "sites_fractional": [["Ga", 0.0017, 0.5028, 0.601], ["Ga", 0.1642, 0.8355, 0.5999], ["Ga", 0.0022, 0.005, 0.6027], ["Ga", 0.167, 0.3366, 0.6023], ["Ga", 0.3375, 0.6685, 0.5968], ["Ga", 0.3335, 0.1712, 0.602], ["Ga", 0.5019, 0.5051, 0.6016], ["Ga", 0.6673, 0.8367, 0.6021], ["Ga", 0.5001, 0.0008, 0.5996], ["Ga", 0.6683, 0.3387, 0.6], ["Ga", 0.8339, 0.6704, 0.6016], ["Ga", 0.8274, 0.1694, 0.6046], ["N", 0.168, 0.6703, 0.5867], ["N", 0.3323, 0.0032, 0.5879], ["N", 0.1668, 0.1699, 0.588], ["N", 0.3338, 0.4987, 0.5868], ["N", 0.5046, 0.8377, 0.5859], ["N", 0.4999, 0.3374, 0.5876], ["N", 0.6686, 0.6699, 0.5877], ["N", 0.8353, 0.0058, 0.5894], ["N", 0.6646, 0.1699, 0.5873], ["N", 0.8357, 0.5059, 0.5871], ["N", 0.9987, 0.8369, 0.5879], ["N", 0.9978, 0.3326, 0.5889], ["Ga", 0.166, 0.6669, 0.5451], ["Ga", 0.3334, 0.001, 0.5457], ["Ga", 0.1666, 0.1671, 0.5461], ["Ga", 0.3333, 0.4984, 0.5452], ["Ga", 0.5018, 0.8345, 0.5448], ["Ga", 0.4998, 0.3339, 0.5458], ["Ga", 0.6669, 0.667, 0.5459], ["Ga", 0.8339, 0.0014, 0.5468], ["Ga", 0.6671, 0.1673, 0.5456], ["Ga", 0.8337, 0.5012, 0.5455], ["Ga", 0.9992, 0.8339, 0.5457], ["Ga", 0.9994, 0.3324, 0.5465], ["N", 0.0, 0.5, 0.5318], ["N", 0.1667, 0.8333, 0.5318], ["N", 0.0, 0.0, 0.5318], ["N", 0.1667, 0.3333, 0.5318], ["N", 0.3333, 0.6667, 0.5318], ["N", 0.3333, 0.1667, 0.5318], ["N", 0.5, 0.5, 0.5318], ["N", 0.6667, 0.8333, 0.5318], ["N", 0.5, 0.0, 0.5318], ["N", 0.6667, 0.3333, 0.5318], ["N", 0.8333, 0.6667, 0.5318], ["N", 0.8333, 0.1667, 0.5318], ["Ga", 0.0, 0.5, 0.4899], ["Ga", 0.1667, 0.8333, 0.4899], ["Ga", 0.0, 0.0, 0.4899], ["Ga", 0.1667, 0.3333, 0.4899], ["Ga", 0.3333, 0.6667, 0.4899], ["Ga", 0.3333, 0.1667, 0.4899], ["Ga", 0.5, 0.5, 0.4899], ["Ga", 0.6667, 0.8333, 0.4899], ["Ga", 0.5, 0.0, 0.4899], ["Ga", 0.6667, 0.3333, 0.4899], ["Ga", 0.8333, 0.6667, 0.4899], ["Ga", 0.8333, 0.1667, 0.4899], ["N", 0.1667, 0.6667, 0.4762], ["N", 0.3333, 1.0, 0.4762], ["N", 0.1667, 0.1667, 0.4762], ["N", 0.3333, 0.5, 0.4762], ["N", 0.5, 0.8333, 0.4762], ["N", 0.5, 0.3333, 0.4762], ["N", 0.6667, 0.6667, 0.4762], ["N", 0.8333, 1.0, 0.4762], ["N", 0.6667, 0.1667, 0.4762], ["N", 0.8333, 0.5, 0.4762], ["N", 0.0, 0.8333, 0.4762], ["N", 1.0, 0.3333, 0.4762], ["Ga", 0.1667, 0.6667, 0.4342], ["Ga", 0.3333, 1.0, 0.4342], ["Ga", 0.1667, 0.1667, 0.4342], ["Ga", 0.3333, 0.5, 0.4342], ["Ga", 0.5, 0.8333, 0.4342], ["Ga", 0.5, 0.3333, 0.4342], ["Ga", 0.6667, 0.6667, 0.4342], ["Ga", 0.8333, 1.0, 0.4342], ["Ga", 0.6667, 0.1667, 0.4342], ["Ga", 0.8333, 0.5, 0.4342], ["Ga", 0.0, 0.8333, 0.4342], ["Ga", 1.0, 0.3333, 0.4342], ["N", 0.0, 0.5, 0.4205], ["N", 0.1667, 0.8333, 0.4205], ["N", 0.0, 0.0, 0.4205], ["N", 0.1667, 0.3333, 0.4205], ["N", 0.3333, 0.6667, 0.4205], ["N", 0.3333, 0.1667, 0.4205], ["N", 0.5, 0.5, 0.4205], ["N", 0.6667, 0.8333, 0.4205], ["N", 0.5, 0.0, 0.4205], ["N", 0.6667, 0.3333, 0.4205], ["N", 0.8333, 0.6667, 0.4205], ["N", 0.8333, 0.1667, 0.4205], ["Ga", 0.0, 0.5, 0.3786], ["Ga", 0.1667, 0.8333, 0.3786], ["Ga", 0.0, 0.0, 0.3786], ["Ga", 0.1667, 0.3333, 0.3786], ["Ga", 0.3333, 0.6667, 0.3786], ["Ga", 0.3333, 0.1667, 0.3786], ["Ga", 0.5, 0.5, 0.3786], ["Ga", 0.6667, 0.8333, 0.3786], ["Ga", 0.5, 0.0, 0.3786], ["Ga", 0.6667, 0.3333, 0.3786], ["Ga", 0.8333, 0.6667, 0.3786], ["Ga", 0.8333, 0.1667, 0.3786], ["N", 0.1667, 0.6667, 0.3649], ["N", 0.3333, 1.0, 0.3649], ["N", 0.1667, 0.1667, 0.3649], ["N", 0.3333, 0.5, 0.3649], ["N", 0.5, 0.8333, 0.3649], ["N", 0.5, 0.3333, 0.3649], ["N", 0.6667, 0.6667, 0.3649], ["N", 0.8333, 1.0, 0.3649], ["N", 0.6667, 0.1667, 0.3649], ["N", 0.8333, 0.5, 0.3649], ["N", 0.0, 0.8333, 0.3649], ["N", 1.0, 0.3333, 0.3649], ["H", 0.3333, 1.0, 0.343], ["H", 0.1667, 0.1667, 0.343], ["H", 0.3333, 0.5, 0.343], ["H", 0.5, 0.8333, 0.343], ["H", 0.6667, 0.6667, 0.343], ["H", 0.6667, 0.1667, 0.343], ["H", 0.8333, 0.5, 0.343], ["H", 0.0, 0.8333, 0.343], ["H", 1.0, 0.3333, 0.343], ["Ga", 0.9992, 0.4948, 0.0003], ["Ga", 0.1698, 0.8325, 0.0008], ["Ga", 0.9985, 0.995, 0.9996], ["Ga", 0.1655, 0.3309, 0.9999], ["Ga", 0.3351, 0.6645, 0.9994], ["Ga", 0.3345, 0.1623, 0.0003], ["Ga", 0.4985, 0.4945, 0.9996], ["Ga", 0.6607, 0.8285, 0.9996], ["Ga", 0.497, 0.9961, 0.9982], ["Ga", 0.6653, 0.3318, 0.0013], ["Ga", 0.8378, 0.6675, 0.9993], ["Ga", 0.8332, 0.1629, 0.0015], ["N", 0.1666, 0.6622, 0.0129], ["N", 0.3346, 0.9976, 0.0145], ["N", 0.165, 0.1632, 0.0125], ["N", 0.3331, 0.4968, 0.0136], ["N", 0.4982, 0.8306, 0.0141], ["N", 0.4996, 0.3314, 0.0146], ["N", 0.6671, 0.6635, 0.0121], ["N", 0.8313, 0.9939, 0.0136], ["N", 0.6659, 0.1641, 0.013], ["N", 0.8345, 0.4993, 0.0138], ["N", 0.0014, 0.8323, 0.0141], ["N", 0.9997, 0.33, 0.0144], ["Ga", 0.167, 0.6661, 0.0552], ["Ga", 0.3341, 0.9999, 0.0556], ["Ga", 0.1664, 0.1662, 0.055], ["Ga", 0.3334, 0.4998, 0.0553], ["Ga", 0.4997, 0.8333, 0.0554], ["Ga", 0.4998, 0.3333, 0.0559], ["Ga", 0.6668, 0.6662, 0.0548], ["Ga", 0.8331, 0.9986, 0.0555], ["Ga", 0.6658, 0.1658, 0.0552], ["Ga", 0.8337, 0.5003, 0.0555], ["Ga", 0.0002, 0.8333, 0.0556], ["Ga", 0.0003, 0.3332, 0.0559], ["N", 0.0, 0.5, 0.0694], ["N", 0.1667, 0.8333, 0.0694], ["N", 0.0, 0.0, 0.0694], ["N", 0.1667, 0.3333, 0.0694], ["N", 0.3333, 0.6667, 0.0694], ["N", 0.3333, 0.1667, 0.0694], ["N", 0.5, 0.5, 0.0694], ["N", 0.6667, 0.8333, 0.0694], ["N", 0.5, 0.0, 0.0694], ["N", 0.6667, 0.3333, 0.0694], ["N", 0.8333, 0.6667, 0.0694], ["N", 0.8333, 0.1667, 0.0694], ["Ga", 0.0, 0.5, 0.1113], ["Ga", 0.1667, 0.8333, 0.1113], ["Ga", 0.0, 0.0, 0.1113], ["Ga", 0.1667, 0.3333, 0.1113], ["Ga", 0.3333, 0.6667, 0.1113], ["Ga", 0.3333, 0.1667, 0.1113], ["Ga", 0.5, 0.5, 0.1113], ["Ga", 0.6667, 0.8333, 0.1113], ["Ga", 0.5, 0.0, 0.1113], ["Ga", 0.6667, 0.3333, 0.1113], ["Ga", 0.8333, 0.6667, 0.1113], ["Ga", 0.8333, 0.1667, 0.1113], ["N", 0.1667, 0.6667, 0.125], ["N", 0.3333, 1.0, 0.125], ["N", 0.1667, 0.1667, 0.125], ["N", 0.3333, 0.5, 0.125], ["N", 0.5, 0.8333, 0.125], ["N", 0.5, 0.3333, 0.125], ["N", 0.6667, 0.6667, 0.125], ["N", 0.8333, 1.0, 0.125], ["N", 0.6667, 0.1667, 0.125], ["N", 0.8333, 0.5, 0.125], ["N", 0.0, 0.8333, 0.125], ["N", 1.0, 0.3333, 0.125], ["Ga", 0.1667, 0.6667, 0.1669], ["Ga", 0.3333, 1.0, 0.1669], ["Ga", 0.1667, 0.1667, 0.1669], ["Ga", 0.3333, 0.5, 0.1669], ["Ga", 0.5, 0.8333, 0.1669], ["Ga", 0.5, 0.3333, 0.1669], ["Ga", 0.6667, 0.6667, 0.1669], ["Ga", 0.8333, 1.0, 0.1669], ["Ga", 0.6667, 0.1667, 0.1669], ["Ga", 0.8333, 0.5, 0.1669], ["Ga", 0.0, 0.8333, 0.1669], ["Ga", 1.0, 0.3333, 0.1669], ["N", 0.0, 0.5, 0.1807], ["N", 0.1667, 0.8333, 0.1807], ["N", 0.0, 0.0, 0.1807], ["N", 0.1667, 0.3333, 0.1807], ["N", 0.3333, 0.6667, 0.1807], ["N", 0.3333, 0.1667, 0.1807], ["N", 0.5, 0.5, 0.1807], ["N", 0.6667, 0.8333, 0.1807], ["N", 0.5, 0.0, 0.1807], ["N", 0.6667, 0.3333, 0.1807], ["N", 0.8333, 0.6667, 0.1807], ["N", 0.8333, 0.1667, 0.1807], ["Ga", 0.0, 0.5, 0.2226], ["Ga", 0.1667, 0.8333, 0.2226], ["Ga", 0.0, 0.0, 0.2226], ["Ga", 0.1667, 0.3333, 0.2226], ["Ga", 0.3333, 0.6667, 0.2226], ["Ga", 0.3333, 0.1667, 0.2226], ["Ga", 0.5, 0.5, 0.2226], ["Ga", 0.6667, 0.8333, 0.2226], ["Ga", 0.5, 0.0, 0.2226], ["Ga", 0.6667, 0.3333, 0.2226], ["Ga", 0.8333, 0.6667, 0.2226], ["Ga", 0.8333, 0.1667, 0.2226], ["N", 0.1667, 0.6667, 0.2363], ["N", 0.3333, 1.0, 0.2363], ["N", 0.1667, 0.1667, 0.2363], ["N", 0.3333, 0.5, 0.2363], ["N", 0.5, 0.8333, 0.2363], ["N", 0.5, 0.3333, 0.2363], ["N", 0.6667, 0.6667, 0.2363], ["N", 0.8333, 1.0, 0.2363], ["N", 0.6667, 0.1667, 0.2363], ["N", 0.8333, 0.5, 0.2363], ["N", 0.0, 0.8333, 0.2363], ["N", 1.0, 0.3333, 0.2363], ["H", 0.3333, 1.0, 0.2582], ["H", 0.1667, 0.1667, 0.2582], ["H", 0.3333, 0.5, 0.2582], ["H", 0.5, 0.8333, 0.2582], ["H", 0.6667, 0.6667, 0.2582], ["H", 0.6667, 0.1667, 0.2582], ["H", 0.8333, 0.5, 0.2582], ["H", 0.0, 0.8333, 0.2582], ["H", 1.0, 0.3333, 0.2582], ["O", 0.1868, 0.9946, 0.9068], ["O", 0.9913, 0.5106, 0.6395], ["O", 0.8431, 0.8576, 0.9056], ["O", 0.4023, 0.4909, 0.7611], ["O", 0.512, 0.6429, 0.6943], ["Hf", 0.0825, 0.9341, 0.8351], ["O", 0.9694, 0.9719, 0.7494], ["O", 0.4583, 0.6297, 0.9054], ["O", 0.8521, 0.8432, 0.691], ["Sc", 0.3184, 0.942, 0.8819], ["Hf", 0.8121, 0.9824, 0.9383], ["Hf", 0.0259, 0.8563, 0.6701], ["O", 0.5093, 0.0042, 0.8647], ["O", 0.2257, 0.5899, 0.7981], ["Hf", 0.7988, 0.6709, 0.8884], ["O", 0.9487, 0.144, 0.9098], ["Sc", 0.3563, 0.2774, 0.7706], ["Hf", 0.4134, 0.6577, 0.786], ["Hf", 0.5616, 0.3825, 0.8369], ["O", 0.3403, 0.1951, 0.6413], ["O", 0.8988, 0.959, 0.8318], ["Sc", 0.4765, 0.8377, 0.9347], ["O", 0.1065, 0.0441, 0.7986], ["O", 0.9825, 0.6998, 0.7496], ["O", 0.7026, 0.9032, 0.7977], ["O", 0.5036, 0.6371, 0.8204], ["O", 0.2654, 0.6464, 0.6862], ["Hf", 0.4475, 0.5837, 0.8636], ["O", 0.6381, 0.584, 0.861], ["Sc", 0.5033, 0.4962, 0.7236], ["O", 0.6856, 0.3088, 0.8523], ["O", 0.4913, 0.8016, 0.7508], ["O", 0.4097, 0.9203, 0.6927], ["O", 0.6856, 0.5342, 0.8109], ["O", 0.2561, 0.8732, 0.7395], ["Hf", 0.6752, 0.696, 0.6681], ["O", 0.3548, 0.6575, 0.96], ["O", 0.977, 0.967, 0.959], ["O", 0.8705, 0.7789, 0.7902], ["O", 0.6521, 0.837, 0.9597], ["O", 0.6612, 0.5035, 0.6881], ["O", 0.558, 0.2065, 0.6886], ["Hf", 0.3339, 0.4946, 0.9361], ["O", 0.8041, 0.0693, 0.7536], ["Sc", 0.5079, 0.3406, 0.6636], ["Hf", 0.2559, 0.1812, 0.8823], ["Hf", 0.1138, 0.639, 0.8223], ["O", 0.7759, 0.1625, 0.6422], ["O", 0.4807, 0.9685, 0.6392], ["O", 0.3474, 0.6688, 0.6358], ["O", 0.0117, 0.4771, 0.8531], ["O", 0.7931, 0.1415, 0.8578], ["Hf", 0.6618, 0.1741, 0.8885], ["O", 0.6668, 0.8226, 0.6409], ["O", 0.3856, 0.3719, 0.8582], ["O", 0.4551, 0.2778, 0.8038], ["Sc", 0.3378, 0.5244, 0.6655], ["Hf", 0.488, 0.3074, 0.9364], ["O", 0.1531, 0.4681, 0.9118], ["O", 0.9216, 0.5032, 0.8049], ["O", 0.1649, 0.7755, 0.8583], ["O", 0.1579, 0.3478, 0.9602], ["Hf", 0.8614, 0.0119, 0.8726], ["O", 0.9534, 0.221, 0.8057], ["O", 0.9997, 0.6754, 0.6894], ["O", 0.0289, 0.1633, 0.6963], ["Hf", 0.0988, 0.902, 0.766], ["Sc", 0.3619, 0.0692, 0.7197], ["Hf", 0.8315, 0.4955, 0.9382], ["Hf", 0.6136, 0.0098, 0.769], ["O", 0.2795, 0.0614, 0.8526], ["O", 0.8713, 0.6726, 0.9598], ["O", 0.6645, 0.3561, 0.9617], ["O", 0.4906, 0.9758, 0.96], ["O", 0.1865, 0.0172, 0.6896], ["O", 0.9079, 0.7583, 0.8533], ["O", 0.7047, 0.005, 0.6977], ["Hf", 0.9121, 0.0335, 0.7893], ["O", 0.3601, 0.1697, 0.9621], ["O", 0.0712, 0.0975, 0.8663], ["O", 0.0356, 0.0102, 0.6423], ["O", 0.828, 0.3288, 0.913], ["O", 0.6818, 0.4907, 0.9123], ["O", 0.1683, 0.8397, 0.9619], ["Hf", 0.8177, 0.5794, 0.7779], ["O", 0.5113, 0.521, 0.642], ["O", 0.4761, 0.4698, 0.9599], ["O", 0.569, 0.1317, 0.7438], ["O", 0.6724, 0.5153, 0.7463], ["Hf", 0.5985, 0.9583, 0.8323], ["O", 0.1847, 0.3446, 0.6422], ["Hf", 0.6644, 0.3331, 0.7268], ["O", 0.3318, 0.3234, 0.915], ["Hf", 0.3344, 0.7604, 0.7239], ["O", 0.676, 0.1335, 0.8055], ["O", 0.1725, 0.5858, 0.7381], ["O", 0.4594, 0.2942, 0.7313], ["Hf", 0.8732, 0.0136, 0.716], ["O", 0.6622, 0.8451, 0.8573], ["O", 0.4896, 0.1822, 0.9021], ["Hf", 0.3095, 0.8003, 0.6578], ["Hf", 0.0495, 0.8559, 0.936], ["O", 0.9697, 0.6644, 0.9086], ["O", 0.8429, 0.6833, 0.6434], ["O", 0.672, 0.0033, 0.9108], ["Hf", 0.1528, 0.6163, 0.886], ["O", 0.3455, 0.3582, 0.6872], ["O", 0.2559, 0.0897, 0.7527], ["O", 0.4576, 0.866, 0.8019], ["O", 0.288, 0.6182, 0.8578], ["Hf", 0.8474, 0.5053, 0.6633], ["Hf", 0.1751, 0.1891, 0.6682], ["Hf", 0.9928, 0.5567, 0.7259], ["O", 0.159, 0.8283, 0.6406], ["Hf", 0.6273, 0.0799, 0.6705], ["O", 0.6753, 0.37, 0.6391], ["Hf", 0.8616, 0.3095, 0.8259], ["Hf", 0.9893, 0.3128, 0.9342], ["O", 0.9712, 0.46, 0.9607], ["Sc", 0.7345, 0.7444, 0.8241], ["O", 0.8378, 0.4219, 0.7525], ["O", 0.8576, 0.1538, 0.9622], ["O", 0.3015, 0.7863, 0.9073], ["O", 0.8401, 0.3979, 0.6986], ["O", 0.1227, 0.8157, 0.8045]]}, "definitions": "The barrier for holes is the channel's valence edge less the insulator's, and that for electrons is the insulator's conduction edge less the channel's. By our own rule, the glass's valence edge passes over one filled level for every 20 anions, which in oxides usually puts it 0.2 to 0.7 eV under the highest, and with nitrogen can put it further. Its conduction edge passes over up to as many empty levels that are spread over fewer than ten atoms.", "run_times": ["r²SCAN and HSE06 on the channel's crystal (4 atoms): 11 s on 16 vCPUs (Intel Xeon).", "melt, quench and vibrations of the glass with PET-MAD, 6 runs (87 atoms): 2,039 to 2,196 s each on 4 vCPUs (AMD EPYC).", "r²SCAN relaxation of the glass in the DFT code, 6 runs (87 atoms): 123 to 295 s each on 16 vCPUs (AMD EPYC, Intel Xeon).", "levels of the glass in the DFT code, once with HSE06 and twice with dielectric-dependent PBE0, 6 runs (87 atoms): 292 to 955 s each on 16 vCPUs (AMD EPYC, Intel Xeon).", "melt and quench of the insulator on the channel with PET-MAD, 10 runs (293 atoms): 838 to 5,181 s each on 16 vCPUs (AMD EPYC, Intel Xeon).", "r²SCAN relaxation of the stack in the DFT code, 10 runs (383 atoms): 419 to 1,387 s each on 16 vCPUs (AMD EPYC, Intel Xeon)."]}